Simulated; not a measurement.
{"formula": "Ca2Ir2Zn3Sn", "space_group": "Cm", "property": "electric field gradients and quadrupole couplings", "method": {"name": "r²SCAN", "program": "dft", "known_error": "These runs use's own PAW data, which differ from the ground state's."}, "notes": ["The gradients are for atoms at rest. Vzz is the tensor's principal value of largest size. A coupling is the size of eQVzz/h, for the isotope's tabulated quadrupole moment Q (Stone, IAEA, INDC(NDS)-0833, 2021). A site's number counts its element's sites in the structure's order.", "Spin–orbit coupling is left out, which can move the gradients at and beside Ir and Sn. In our tests it moved some heavy elements' by next to nothing, and Bi's in Bi₂Se₃ by over half."], "caution": "Some of these results are doubtful; see the notes after them.", "structure": {"cell": {"a": 10.443, "b": 4.149, "c": 7.394, "beta": 89.4}, "sites": [["Ca", "2a", 0, 0, 0], ["Ca", "2a", 0.1257, 0, 0.5175], ["Ir", "2a", 0.2787, 0, 0.0182], ["Ir", "2a", 0.8421, 0, 0.5163], ["Zn", "2a", 0.3877, 0, 0.713], ["Zn", "2a", 0.7106, 0, 0.206], ["Zn", "2a", 0.7279, 0, 0.8274], ["Sn", "2a", 0.4184, 0, 0.3173]], "relaxed_in": "r²SCAN", "starting_structure": "a calculated one from the Open Quantum Materials Database"}, "values": {"sites": {"Ca1": {"Vzz_1e21_V_per_m2": -3.84, "asymmetry": 0.87, "isotope": "43Ca", "quadrupole_coupling_size_MHz": 3.79, "highest_NQR_line_MHz": 0.746}, "Ca2": {"Vzz_1e21_V_per_m2": -3.5, "asymmetry": 0.88, "isotope": "43Ca", "quadrupole_coupling_size_MHz": 3.46, "highest_NQR_line_MHz": 0.679}, "Ir1": {"Vzz_1e21_V_per_m2": -7.24, "asymmetry": 0.07, "Vzz_axis": "at 34° to its shortest bond (to Zn)", "isotope": "191Ir", "quadrupole_coupling_size_MHz": 143, "highest_NQR_line_MHz": 71.4}, "Ir2": {"Vzz_1e21_V_per_m2": 7.62, "asymmetry": 0.31, "Vzz_axis": "at 69° to its shortest bond (to Zn)", "isotope": "191Ir", "quadrupole_coupling_size_MHz": 150, "highest_NQR_line_MHz": 76.4}, "Zn1": {"Vzz_1e21_V_per_m2": 6.93, "asymmetry": 0.38, "isotope": "67Zn", "quadrupole_coupling_size_MHz": 20.4, "highest_NQR_line_MHz": 5.97}, "Zn2": {"Vzz_1e21_V_per_m2": 3.91, "asymmetry": 0.02, "isotope": "67Zn", "quadrupole_coupling_size_MHz": 11.5, "highest_NQR_line_MHz": 3.46}, "Zn3": {"Vzz_1e21_V_per_m2": 6.64, "asymmetry": 0.13, "isotope": "67Zn", "quadrupole_coupling_size_MHz": 19.6, "highest_NQR_line_MHz": 5.85}, "Sn": {"Vzz_1e21_V_per_m2": 6.86, "asymmetry": 0.76}}}, "ground_state": {"method": "r²SCAN", "program": "dft", "energy_above_hull_meV_per_atom": 66, "magnetic_order": "none"}, "notes_on_the_results": {"notes": ["By Löwdin's projections in the DFT code, Ir1's d orbitals hold 8.54 electrons, and dxy + dx²−y² − (dxz + dyz)/2 − dz² is +0.09, with z along the axis of Vzz; Ir2's d orbitals hold 8.48 electrons, and dxy + dx²−y² − (dxz + dyz)/2 − dz² is −0.13, with z along the axis of Vzz. These counts move charge from anions to cations, so they compare only between sites with like neighbours, and to about 0.03 electron. A positive imbalance makes Vzz more positive, but uneven p orbitals, which aren't counted, often outweigh it.", "The gradient at Ir1 and Ir2 is less sure than the known error says.", "At Ca1, Ca2, Zn1, Zn2, Zn3 and Sn, a coarser mesh of k-points may change the gradient by up to a quarter, or by 0.04 × 10²¹ V/m² where it is small.", "Where the asymmetry is near 1, Vzz's sign and axis say little."]}, "run_times": {"this_property": ["r²SCAN single point with electric field gradients (8 atoms, 2,520 k-points): 87 s on 16 vCPUs (Intel Xeon).", "r²SCAN single point with electric field gradients on a coarser k-mesh as a check (8 atoms, 1,296 k-points): 1.7 min on 4 vCPUs (Intel Xeon).", "r²SCAN single point (8 atoms, 540 k-points): 23 s on 16 vCPUs (AMD EPYC).", "Together these used 36 vCPU-minutes."]}}